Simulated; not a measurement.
{"reaction": "LaF2 → LaF + F", "what": "Loss of F from lanthanum difluoride as a radical, in the gas", "about": "Each species is calculated as one uncharged molecule in vacuum, in its lowest form found, whatever its form in a real solid, liquid or vapour. Molecules are chosen to fill series, and some have never been made.", "series": ["Loss of F from MF2 as a radical, in the gas", "Loss of X from LaX2 as a radical, in the gas", "Loss of F from LaFₙ as a radical, in the gas"], "method": {"program": "The DFT code, in Gaussian basis sets, with all electrons and scalar relativity (X2C).", "structures": "Shapes, conformers and spins were searched with the learned potential OrbMol-v2. The lowest few of each spin were then relaxed in PBE0-D3(BJ), which also gave the harmonic vibrations. That used x2c-TZVPPall on C and H, and the energies' basis on other atoms.", "energies": "Single points on those structures, each with a search for lower electronic states, in x2c-TZVPPall (quadruple zeta from K on) with added diffuse functions, and with no counterpoise correction. Open shells are unrestricted, and so is a singlet where that lowers it. Each species has the spin that is lowest in ωB97M-V, which is the main method. ωB97M(2) is a double hybrid. Its second-order term can fail badly for a partly filled d shell, above all in the first row.", "CCSD(T)": "On restricted Hartree–Fock orbitals, in x2c-TZVPPall, plus MP2's change on going to x2c-QZVPPall with added diffuse functions. Hf to Hg instead have cc-pwCVTZ-PP and cc-pwCVQZ-PP, with core potentials. The valence is correlated, with any shells just under it, and the rest is frozen. It isn't extrapolated to a complete basis.", "thermal_terms": "An ideal gas at 1 bar, of rigid rotors with PBE0-D3(BJ)'s unscaled harmonic vibrations. The entropy of modes under about 100 cm⁻¹ is damped by Grimme's formula. Only one conformer counts, so entropies and free energies of floppy molecules are rough. All the methods share these terms, and the spin–orbit shift.", "charges_and_bond_orders": "Intrinsic charges and spin populations come from the DFT code's own form of intrinsic atomic orbitals, and bond orders are Wiberg–Mayer indices in similar orbitals.", "spin_orbit_coupling": "Its shift is that of self-consistent two-component PBE0, in a triple-zeta basis with spin–orbit core potentials on heavy atoms. A light degenerate radical has its first-order lowering instead, and a free F, Cl or Br atom has its hydride's shift plus that lowering (an atom's from the DFT code's built-in PBE atom)."}, "check_against_measurements": "This reaction counts as unchecked, as the check had too few cases like it. On 30 measured transition metals' bond enthalpies (nearly all to F, Cl or methyl, and none of them to Zr or Hf), ωB97M-V is off by a mean of 18 kJ/mol (4.8%), and passes the marks that were set beforehand.", "check_of_the_search": "Of 139 random reactions that were searched again, with 2.5 times the effort and other random starts, 0 of 263 species and 2 of 32 saddles came out over 4 kJ/mol lower. The largest fall in a barrier was 41 kJ/mol (13%). The reaction enthalpies moved by a mean of 0.1 kJ/mol (0.04%). That leaves out 1 whose repeat hadn't ended.", "doubts": ["Some of these results are doubtful; see the notes after them."], "products_less_reactants": {"enthalpy_at_298_K_kJ_per_mol": {"ωB97M-V": 644.7, "PBE0-D3(BJ)": 641.0, "r²SCAN-D4": 650.3, "ωB97M(2)": 640.4, "CCSD(T)": 622.4}, "agreement": "The 5 values agree on its sign. They span 28 kJ/mol, or 4% of ωB97M-V's.", "its_parts_kJ_per_mol": {"ωB97M-V electronic energy": 650.1, "spin–orbit shift": -4.5, "PBE0-D3(BJ) zero-point energy": -3.8, "heating to 298 K": 2.9}, "PBE0-D3(BJ)_entropy_at_298_K_J_per_mol_K": 102, "ωB97M-V_Gibbs_energy_at_1_bar_kJ_per_mol": {"298 K": 614, "500 K": 593, "700 K": 571}, "D3(BJ)_dispersion's_part_of_PBE0's_value_kJ_per_mol": 1.4}, "the_broken_bond_in_PBE0-D3(BJ)": {"ligand": "F", "distances_Å": {"La–F": 2.058}, "bond_order": 0.97, "relaxed_force_constant_N_per_m": 284, "ligand's_intrinsic_charge_e": -0.47, "ligand's_Bader_charge_e": -0.75, "electronic_energy_to_part_the_unrelaxed_fragments_kJ_per_mol": 645, "their_relaxation_afterwards_kJ_per_mol": {"the rest": -1, "the ligand": 0}}, "ceilings_on_the_rate": {"method": "A rough ceiling, as no path was searched: the equilibrium constant, times the rate at which the two products would rejoin if every collision of hard spheres 5 Å across did so, and at most kT/h. A barrier to rejoining, a change of spin or the need to line up makes the real rate lower, perhaps by powers of ten. It's the forward rate alone, in the high-pressure limit, so a small molecule at a reactor's pressure can be far slower, and a surface far faster. The rates aren't checked against measurements, and an error of 10 kJ/mol changes one 8-fold at 300 °C. The methods share their entropies, whose error can be tenfold too, and isn't in the spread.", "200 °C": {"log10_of_the_rate_per_s": {"ωB97M-V": -55.8, "PBE0-D3(BJ)": -55.4, "r²SCAN-D4": -56.4, "ωB97M(2)": -55.3, "CCSD(T)": -53.3}, "spread_across_methods_in_powers_of_ten": 3.1, "in_ωB97M-V": {"set_by": "the products' parting", "ΔH_kJ_per_mol": 645, "log10_of_the_prefactor_of_exp(−ΔH/RT)_per_s": 15.4}}, "300 °C": {"log10_of_the_rate_per_s": {"ωB97M-V": -43.4, "PBE0-D3(BJ)": -43.1, "r²SCAN-D4": -43.9, "ωB97M(2)": -43.0, "CCSD(T)": -41.4}, "spread_across_methods_in_powers_of_ten": 2.5, "in_ωB97M-V": {"set_by": "the products' parting", "ΔH_kJ_per_mol": 646, "log10_of_the_prefactor_of_exp(−ΔH/RT)_per_s": 15.4}}, "400 °C": {"log10_of_the_rate_per_s": {"ωB97M-V": -34.7, "PBE0-D3(BJ)": -34.4, "r²SCAN-D4": -35.1, "ωB97M(2)": -34.3, "CCSD(T)": -32.9}, "spread_across_methods_in_powers_of_ten": 2.2, "in_ωB97M-V": {"set_by": "the products' parting", "ΔH_kJ_per_mol": 646, "log10_of_the_prefactor_of_exp(−ΔH/RT)_per_s": 15.4}}}, "species": [{"species": "LaF2", "name": "lanthanum difluoride", "formula": "F2La", "spin": "doublet", "⟨S²⟩_in_ωB97M-V": 0.75, "starts_relaxed": {"by the learned potential": 8, "by DFT, until clearly higher": 3}, "in_PBE0-D3(BJ)": {"bonds_to_the_centre": [{"ligand": "F", "count": 2, "distances_Å": {"La–F": 2.058}, "bond_order": 0.97, "relaxed_force_constant_N_per_m": 284, "ligand's_intrinsic_charge_e": -0.47}], "angles_degrees": {"F–La–F": [111]}, "centre's_charge_e": {"intrinsic": 0.93, "Bader": 1.5}, "centre's_intrinsic_spin_population": 1.0, "dipole_moment_D": 3.08, "highest_filled_level_eV": -4.0, "orbital_gap_eV": 2.23, "zero_point_energy_kJ_per_mol": 7.2, "entropy_at_298_K_J_per_mol_K": 295, "strongest_harmonic_infrared_bands_[cm⁻¹,km/mol]": [[115, 11], [530, 174], [553, 143]], "atoms_Å": "La 0.000 0.000 0.000; F -1.912 -0.615 0.452; F 0.940 -1.335 -1.253"}}, {"species": "LaF", "name": "lanthanum monofluoride", "formula": "FLa", "spin": "singlet", "⟨S²⟩_in_ωB97M-V": 0.199, "spins_tried": ["singlet", "triplet"], "electronic_energies_of_other_low_spins_over_this_one_kJ_per_mol": {"triplet": {"ωB97M-V": 20.4, "PBE0-D3(BJ)": 1.7, "r²SCAN-D4": -0.2, "ωB97M(2)": 21.0}}, "starts_relaxed": {"by the learned potential": 18, "by DFT, until clearly higher": 2}, "in_PBE0-D3(BJ)": {"bonds_to_the_centre": [{"ligand": "F", "count": 1, "distances_Å": {"La–F": 2.025}, "bond_order": 1.07, "relaxed_force_constant_N_per_m": 309, "ligand's_intrinsic_charge_e": -0.42}], "centre's_charge_e": {"intrinsic": 0.42, "Bader": 0.74}, "centre's_intrinsic_spin_population": 0.0, "dipole_moment_D": 2.22, "highest_filled_level_eV": -4.08, "orbital_gap_eV": 2.44, "zero_point_energy_kJ_per_mol": 3.3, "entropy_at_298_K_J_per_mol_K": 239, "strongest_harmonic_infrared_bands_[cm⁻¹,km/mol]": [[560, 158]], "atoms_Å": "La 0.000 0.000 0.000; F 0.031 0.741 1.884"}}, {"species": "F", "name": "fluorine atom", "formula": "F", "smiles": "[F]", "spin": "doublet", "⟨S²⟩_in_ωB97M-V": 0.752}], "notes_on_the_results": {"doubts": ["In ωB97M-V, LaF is a mixture of spins (⟨S²⟩ is 0.20, against 0.00 for a pure singlet), and its energy isn't corrected for that."]}, "run_times": ["search over shapes, conformers and spins, with the learned potential OrbMol-v2, 2 runs (2 to 3 atoms): 14 to 19 s each on 4 vCPUs (AMD EPYC).", "PBE0-D3(BJ) relaxations and vibrations, in the DFT code, 3 runs (1 to 3 atoms): 4 to 371 s each on 4 vCPUs (AMD EPYC).", "single points in four functionals, with PBE0's charges and bond orders, in the DFT code, 4 runs (1 to 3 atoms): 3 to 202 s each on 4 vCPUs (AMD EPYC).", "PBE0 single points without and with spin–orbit coupling, in the DFT code, 3 runs (2 to 3 atoms): 3 to 35 s each on 4 vCPUs (AMD EPYC).", "CCSD(T) in a triple-zeta basis, and MP2 in a quadruple-zeta one, in the DFT code (3 atoms): 54 s on 8 vCPUs (AMD EPYC).", "CCSD(T) in a triple-zeta basis, and MP2 in a quadruple-zeta one, in the DFT code, 2 runs (1 to 2 atoms): 4 to 19 s each on 4 vCPUs (AMD EPYC).", "PBE0-D3(BJ) single points of the two unrelaxed fragments, in the DFT code (2 atoms): 38 s on 4 vCPUs (AMD EPYC)."]}